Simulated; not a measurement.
{"formula": "Sr2Cu2O5", "space_group": "Pbam", "property": "phonon spectrum", "method": {"name": "harmonic phonons by finite displacements in r²SCAN", "program": "The DFT code for the forces and phonopy 4.13 for the interpolation, with our own scripts for the force constants and sums", "known_error": "In our tests on crystals that r²SCAN makes metals without moments, the entropy at 298 K was typically 2% from the measured one and at worst 13% too low (13 crystals), the highest optical frequency at Γ, without any longitudinal shift, typically 4% and at worst 14% (14), and the zone's boundary wasn't tested."}, "notes": ["The force constants are from frozen waves at 12 distinct wavevectors, on a superlattice that is at least 10 Å across.", "The electrons are smeared by 0.15 eV, which weakens any anomaly that comes from the Fermi surface.", "The sums over the modes are given whether or not the crystal survives to each temperature, and leave out anharmonicity, thermal expansion and the electrons' part.", "The k-points can move a metal's low modes far: in our tests a denser mesh raised one by half in one metal, and made a large imaginary one real in another.", "An instability that the Fermi surface causes between the calculated wavevectors could be missed, as could a weak one to a uniform strain.", "The Debye temperature is that of a Debye spectrum with the same mean frequency, and can lie far from the usual one, which rests on the sound waves.", "The dispersion's lines are in the reciprocal axes of the conventional cell, and run from Γ up to the wave that doubles the primitive cell. A point with * is interpolated, which is least sure for the lowest branches, and can make a real mode imaginary.", "Wavevectors q are in the reciprocal axes of the conventional cell."], "caution": "Some of these results are doubtful; see the notes after them.", "structure": {"cell": {"a": 5.481, "b": 10.898, "c": 3.695}, "sites": [["Sr", "4g", 0.2168, 0.1348, 0], ["Cu", "4h", 0.2436, 0.3783, 0.5], ["O", "2b", 0, 0, 0.5], ["O", "4g", 0.2022, 0.4027, 0], ["O", "4h", 0.0105, 0.732, 0.5]], "relaxed_in": "r²SCAN", "starting_structure": "a calculated one from the Materials Project"}, "values": {"has_imaginary_modes": false, "highest_frequency_cm-1": 599, "optical_frequencies_at_gamma_cm-1": [87, 90, 103, 107, 129, 129, 130, 130, 138, 140, 155, 160, 168, 173, 173, 174, 175, 180, 187, 215, 219, 221, 222, 239, 244, 254, 272, 286, 286, 291, 298, 322, 323, 329, 333, 335, 336, 343, 372, 374, 382, 464, 498, 501, 527, 550, 551, 561, 570, 570, 575], "frequencies_at_zone_boundary_cm-1": {"q = (0, 1/2, 0)": [51, 51, 53, 53, 83, 83, 121, 121, 124, 124, 135, 135, 148, 148, 164, 164, 168, 168, 175, 175, 194, 194, 207, 207, 229, 229, 238, 238, 266, 266, 286, 286, 293, 293, 325, 325, 333, 333, 340, 340, 346, 346, 382, 382, 474, 474, 534, 534, 539, 539, 564, 564, 573, 573], "q = (0, 0, 1/2)": [52, 84, 116, 117, 117, 117, 124, 133, 136, 157, 157, 158, 158, 161, 162, 171, 177, 181, 186, 196, 201, 215, 218, 220, 231, 232, 235, 239, 243, 267, 282, 289, 304, 327, 328, 330, 332, 336, 358, 368, 382, 402, 412, 427, 438, 454, 501, 518, 526, 542, 557, 585, 595, 599], "q = (1/2, 0, 1/2)": [69, 69, 95, 95, 114, 114, 134, 134, 137, 137, 153, 153, 159, 159, 182, 182, 182, 182, 197, 197, 225, 225, 228, 228, 235, 235, 237, 237, 272, 272, 295, 295, 300, 300, 307, 307, 337, 337, 350, 350, 401, 401, 434, 434, 449, 449, 512, 512, 532, 532, 568, 568, 590, 590], "q = (1/2, 1/2, 1/2)": [71, 71, 103, 103, 113, 113, 125, 125, 134, 134, 153, 153, 157, 157, 188, 188, 193, 193, 194, 194, 209, 209, 226, 226, 239, 239, 248, 248, 270, 270, 298, 298, 300, 300, 302, 302, 336, 336, 349, 349, 404, 404, 431, 431, 450, 450, 510, 510, 535, 535, 566, 566, 591, 591], "q = (0, 1/2, 1/2)": [76, 76, 100, 100, 118, 118, 135, 135, 143, 143, 158, 158, 160, 160, 174, 174, 178, 178, 192, 192, 201, 201, 228, 228, 229, 229, 234, 234, 256, 256, 286, 286, 316, 316, 328, 328, 335, 335, 360, 360, 395, 395, 419, 419, 446, 446, 509, 509, 533, 533, 573, 573, 598, 598], "q = (1/2, 1/2, 0)": [89, 89, 104, 104, 105, 105, 116, 116, 136, 136, 137, 137, 144, 144, 145, 145, 163, 163, 172, 172, 176, 176, 219, 219, 227, 227, 249, 249, 262, 262, 281, 281, 318, 318, 330, 330, 334, 334, 337, 337, 357, 357, 367, 367, 483, 483, 531, 531, 545, 545, 554, 554, 569, 569], "q = (1/2, 0, 0)": [93, 93, 100, 100, 106, 106, 122, 122, 126, 126, 136, 136, 142, 142, 150, 150, 163, 163, 173, 173, 179, 179, 219, 219, 228, 228, 251, 251, 261, 261, 281, 281, 316, 316, 330, 330, 334, 334, 337, 337, 355, 355, 370, 370, 481, 481, 535, 535, 545, 545, 554, 554, 567, 567]}, "dispersion_cm-1": {"(ζ, 0, 0)": {"ζ = 0": [0, 0, 0, 87, 90, 103, 107, 129, 129, 130, 130, 138, 140, 155, 160, 168, 173, 173, 174, 175, 180, 187, 215, 219, 221, 222, 239, 244, 254, 272, 286, 286, 291, 297, 322, 323, 329, 333, 335, 336, 343, 372, 374, 382, 464, 498, 501, 527, 550, 551, 561, 570, 570, 575], "ζ = 1/4*": [48, 54, 80, 96, 101, 103, 113, 121, 127, 129, 140, 141, 143, 147, 155, 155, 161, 164, 172, 177, 179, 190, 209, 220, 225, 233, 243, 247, 257, 269, 283, 284, 304, 318, 322, 328, 331, 332, 333, 337, 340, 366, 373, 378, 460, 498, 520, 534, 549, 550, 558, 565, 566, 566], "ζ = 1/2": [93, 93, 100, 100, 106, 106, 122, 122, 126, 126, 136, 136, 142, 142, 150, 150, 163, 163, 173, 173, 179, 179, 219, 219, 228, 228, 251, 251, 261, 261, 281, 281, 316, 316, 330, 330, 334, 334, 337, 337, 355, 355, 370, 370, 481, 481, 535, 535, 545, 545, 554, 554, 567, 567]}, "(0, ζ, 0)": {"ζ = 0": [0, 0, 0, 87, 90, 103, 107, 129, 129, 130, 130, 138, 140, 155, 160, 168, 173, 173, 174, 175, 180, 187, 215, 219, 221, 222, 239, 244, 254, 272, 286, 286, 291, 297, 322, 323, 329, 333, 335, 336, 343, 372, 374, 382, 464, 498, 501, 527, 550, 551, 561, 570, 570, 575], "ζ = 1/4*": [26, 28, 42, 74, 76, 113, 114, 115, 127, 128, 132, 138, 143, 153, 161, 165, 169, 174, 174, 176, 184, 193, 209, 215, 225, 226, 240, 241, 259, 271, 286, 286, 291, 296, 323, 327, 328, 335, 335, 337, 342, 361, 379, 382, 467, 484, 519, 529, 542, 555, 558, 568, 571, 575], "ζ = 1/2": [51, 51, 53, 53, 83, 83, 121, 121, 124, 124, 135, 135, 148, 148, 164, 164, 168, 168, 175, 175, 194, 194, 207, 207, 229, 229, 238, 238, 266, 266, 286, 286, 293, 293, 325, 325, 333, 333, 340, 340, 346, 346, 382, 382, 474, 474, 534, 534, 539, 539, 564, 564, 573, 573]}, "(0, 0, ζ)": {"ζ = 0": [0, 0, 0, 87, 90, 103, 107, 129, 129, 130, 130, 138, 140, 155, 160, 168, 173, 173, 174, 175, 180, 187, 215, 219, 221, 222, 239, 244, 254, 272, 286, 286, 291, 297, 322, 323, 329, 333, 335, 336, 343, 372, 374, 382, 464, 498, 501, 527, 550, 551, 561, 570, 570, 575], "ζ = 1/4": [74, 76, 82, 105, 114, 125, 127, 130, 132, 146, 147, 147, 153, 153, 170, 172, 180, 181, 188, 198, 199, 203, 204, 220, 224, 234, 237, 244, 245, 262, 274, 289, 289, 301, 302, 305, 323, 346, 348, 354, 368, 381, 387, 410, 453, 475, 502, 536, 539, 552, 576, 587, 590, 591], "ζ = 1/2": [52, 84, 116, 117, 117, 117, 124, 133, 136, 157, 157, 158, 158, 161, 162, 171, 177, 181, 186, 196, 201, 215, 218, 220, 231, 232, 235, 239, 243, 267, 282, 289, 304, 327, 328, 330, 332, 336, 358, 368, 382, 402, 412, 427, 438, 454, 501, 518, 526, 542, 557, 585, 595, 599]}}, "density_of_states": {"bin_width_cm-1": 40, "percent_of_modes": [0, 2, 9, 14, 13, 11, 7, 9, 9, 5, 2, 3, 2, 6, 7]}, "mean_frequency_cm-1": 280, "mean_frequency_by_element_cm-1": {"Sr": 142, "Cu": 242, "O": 351}, "debye_temperature_of_the_mean_frequency_K": 538, "widest_gap_cm-1": 0, "zero_point_energy_meV_per_atom": 52.1, "vibrational_free_energy_meV_per_atom": {"50 K": 52, "100 K": 50, "200 K": 39, "298 K": 19, "600 K": -81, "1000 K": -271}, "vibrational_entropy_J_per_K_mol_atoms": {"50 K": 1.3, "100 K": 5.9, "200 K": 15.6, "298 K": 23.4, "600 K": 39.2, "1000 K": 51.6}, "isochoric_heat_capacity_J_per_K_mol_atoms": {"50 K": 3.5, "100 K": 10.1, "200 K": 17.8, "298 K": 21.0, "600 K": 23.8, "1000 K": 24.5}, "isochoric_specific_heat_at_298_K_J_per_g_K": 0.494, "mean_on_site_force_constant_N_per_m": {"Sr": 115, "Cu": 271, "O": 136}, "rms_displacement_along_one_axis_at_298_K_Å": {"Sr": 0.078, "Cu": 0.067, "O": 0.095}, "rms_displacement_along_one_axis_at_0_K_Å": {"Sr": 0.039, "Cu": 0.037, "O": 0.061}, "rms_displacement_by_axis_at_298_K_Å": {"Sr": {"a": 0.081, "b": 0.082, "c": 0.07}, "Cu": {"a": 0.066, "b": 0.07, "c": 0.063}, "O": {"a": 0.102, "b": 0.096, "c": 0.086}}}, "ground_state": {"method": "r²SCAN", "program": "dft", "energy_above_hull_meV_per_atom": 55, "magnetic_order": "none"}, "notes_on_the_results": {"notes": ["The zone's boundary is listed only where a wave doubles the cell. The softest mode there has 49% of its kinetic energy on Sr, 31% on Cu and 20% on O, and moves the atoms mostly along c.", "The spectrum has no gap wider than 6 cm⁻¹.", "It's calculated as a metal, without LO–TO splitting, so if the real crystal has a gap, the top of each band of modes may be too low.", "The remaining notes are on the crystal's structure and ground state.", "Learned potentials relaxed some other structures of this formula and put them higher, and DFT didn't calculate them, so one may still be lower.", "By the formula's charges, there are holes on its Cu or its anions, which r²SCAN may spread too far. So the real crystal may have moments or a gap, as most other salts with such holes do in our calculations."]}, "run_times": {"this_property": ["r²SCAN single point, 107 runs: from 21 s (18 atoms, 512 k-points) to 5.1 min (72 atoms, 128 k-points) on 16 vCPUs (AMD EPYC), summing to 3.9 h.", "phonopy, phonon spectrum and thermal properties from given force constants (18 atoms): 2 s on 4 vCPUs (AMD EPYC).", "phonopy, phonon density of states from given force constants (18 atoms): 2 s on 4 vCPUs (AMD EPYC).", "phonopy, phonon dispersion from given force constants (18 atoms): 2 s on 4 vCPUs (AMD EPYC).", "Together these used 63 vCPU-hours."]}}